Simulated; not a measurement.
{"formula": "HgIn4I2Cl2", "space_group": "C2/m", "property": "Bader charges", "method": {"name": "r²SCAN+rVV10, with Bader's analysis of the density", "program": "our DFT code", "known_error": "In our tests on over 100 crystals, our DFT code's and VASP's mean charges of an element differed by 0.01 e in the median, and by about 0.3 e at most, in perchlorates, where our DFT code's match a calculation with all the electrons."}, "notes": ["Sites are numbered by element in the order of the structure's list, and are given only where an element's atoms differ by 0.05 e or more.", "A Bader charge is not an oxidation state: in a salt it's usually smaller, and in an alloy it also counts how the atoms share the space.", "Our own script averages the atoms' charges, and gives any maximum of the density on a bond between two like atoms of a non-metal or metalloid to those atoms.", "The values leave out spin–orbit coupling."], "caution": "The crystal's structure or ground state is in some doubt; see the notes after the results.", "values": {"mean_charges_e": {"Hg": -0.15, "In": 0.69, "I": -0.57, "Cl": -0.73}, "charges_of_unlike_sites_e": {"In1": 0.71, "In2": 0.66}, "mean_basin_volumes_Å3": {"Hg": 34.5, "In": 26.9, "I": 44.4, "Cl": 31.6}}, "structure": {"cell": {"a": 20.671, "b": 4.631, "c": 6.397, "beta": 106.07}, "sites": [["Hg", "2a", 0, 0, 0], ["In", "4i", 0.2565, 0, 0.3045], ["In", "4i", 0.4525, 0, 0.2411], ["I", "4i", 0.1116, 0, 0.5326], ["Cl", "4i", 0.3211, 0, 0.9516]], "relaxed_in": "r²SCAN+rVV10", "starting_structure": "a calculated one from the Alexandria database"}, "ground_state": {"method": "r²SCAN+rVV10", "program": "our DFT code", "energy_above_hull_meV_per_atom": 43, "magnetic_order": "none"}, "notes_on_the_results": {"notes": ["The remaining notes are on the crystal's structure and ground state.", "In r²SCAN+rVV10, a gap as narrow as this crystal's is often half the real one, or less."]}, "run_times": {"this_property": ["Our DFT code, r²SCAN+rVV10 single point with Bader charges (9 atoms, 128 k-points): 34 s on 4 vCPUs (Intel Xeon)."]}}